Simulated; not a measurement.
{"formula": "C7H8CuIN2O2", "space_group": "P-1", "property": "effective masses", "method": {"name": "r²SCAN+rVV10 without spin–orbit coupling or phonons, as the bare bands' conductivity masses, averaged over each edge's carriers at 300 K", "program": "The DFT code and BoltzTraP2 26.3.1"}, "notes": ["A carrier's mass is the harmonic mean over directions.", "The distance to the next band is the least at one k-point, among the states within 0.1 eV of the edge.", "A density-of-states mass gives the effective density of states at 300 K, and can lie under the conductivity mass where a band isn't parabolic.", "Spin–orbit coupling on its heavy atoms can change the masses markedly.", "Values are capped at 50 mₑ. A heavier mass is only rough, and the interpolation's noise can make it far too light.", "Coordinates of k are in the reciprocal axes of the conventional cell.", "The remaining notes are on the crystal's structure and ground state.", "r²SCAN binds monovalent Cu in halides too weakly against divalent Cu and the metal, by 0.3 to 0.5 eV for each Cu atom in our tests against measurement. So it makes the real CuCl, CuBr and CuI unstable, and halides with less Cu too stable.", "r²SCAN+rVV10 puts Cu's and Ag's filled d levels too high, so such a compound's gap is typically 0.6 to 1.1 eV too narrow, and can close."], "caution": "Some of these results are doubtful; see the notes after them.", "structure": {"cell": {"a": 4.166, "b": 9.644, "c": 11.223, "alpha": 83.01, "beta": 89.3, "gamma": 84.39}, "sites": [["N", "2i", 0.1064, 0.1989, 0.2207], ["N", "2i", 0.2546, 0.7145, 0.6397], ["H", "2i", -0.0125, 0.9208, 0.1195], ["H", "2i", 0.0716, 0.5673, 0.917], ["H", "2i", 0.1968, 0.1244, 0.2863], ["H", "2i", 0.1484, 0.8517, -0.0131], ["H", "2i", 0.2494, 0.2226, 0.149], ["H", "2i", 0.2655, 0.5906, 0.3433], ["H", "2i", 0.3997, 0.9342, 0.0797], ["H", "2i", 0.4178, 0.37, 0.4769], ["Cu", "2i", 0.1771, 0.8875, 0.5237], ["C", "2i", 0.1111, 0.6975, 0.7486], ["C", "2i", 0.19, 0.5769, 0.8304], ["C", "2i", 0.1979, 0.8703, 0.0784], ["C", "2i", 0.4124, 0.4727, 0.7984], ["C", "2i", 0.4419, 0.5111, 0.3151], ["C", "2i", 0.4867, 0.3449, 0.8849], ["C", "2i", 0.4721, 0.6107, 0.6107], ["O", "2i", 0.2722, 0.7398, 0.1529], ["O", "2i", 0.3444, 0.3194, 0.9792], ["I", "2i", 0.2959, 0.112, 0.6258]], "relaxed_in": "r²SCAN+rVV10", "starting_structure": "a measured one from the Crystallography Open Database"}, "values": {"electron_mass_mₑ": 8.0, "electron_masses_by_direction_mₑ": {"at 30° from [10−1]": 4.1, "at 19° from [101]": 8.2, "normal to the ac plane": "over 50"}, "electron_density_of_states_mass_mₑ": 9.0, "effective_density_of_conduction_states_at_300_K_per_cm3": 6.7e+20, "conduction_bottom_at": "near k = (0.08, 0.45, −0.23)", "distance_to_the_next_conduction_band_eV": 0.0, "hole_mass_mₑ": 9.4, "hole_masses_by_direction_mₑ": {"along a": 4.0, "at 5° from b": 14, "normal to the ab plane": "over 50"}, "hole_density_of_states_mass_mₑ": 6.8, "effective_density_of_valence_states_at_300_K_per_cm3": 4.5e+20, "valence_top_at": "zone-boundary point k = (0, 0, 0.5)", "distance_to_the_next_valence_band_eV": 0.15}, "ground_state": {"method": "r²SCAN+rVV10", "program": "dft", "energy_above_hull_meV_per_atom": 199, "magnetic_order": "none"}, "notes_on_the_results": {"notes": ["The conduction band comes within 0.02 eV of its bottom at the zone-boundary point k = (0, 0, 0.5) too.", "Electrons, whose edge lies at a point near k = (0.08, 0.45, −0.23): 4.08 mₑ at 30° from [10−1], 8.20 at 19° from [101] and 110 normal to the ac plane, with a harmonic mean of 7.97. Their band comes within 0.02 eV of that edge at the zone-boundary point k = (0, 0, 0.5), where the gap counts as direct. Their density-of-states mass, with all bands and valleys, is 8.96 mₑ. At the edge's own wavevector, the next band lies 0.15 eV higher. Among the states within 0.1 eV of the edge, that vertical distance falls to zero.", "Holes, whose edge lies at the zone-boundary point k = (0, 0, 0.5): 4.01 mₑ along a, 14.4 at 5° from b and 5300 normal to the ab plane, with a harmonic mean of 9.41. Their density-of-states mass, with all bands and valleys, is 6.82 mₑ. At the edge's own wavevector, the next band lies 0.19 eV lower. Among the states within 0.1 eV of the edge, that vertical distance falls to about 0.15 eV.", "With spin–orbit coupling the valence top is at Γ, so the holes' masses may differ from these.", "The remaining notes are on the crystal's structure and ground state.", "Its volume ends 7% smaller than in the measured structure from which it began. The calculation leaves out thermal and zero-point expansion."], "on_the_method": {"known_error": "We have no test on bands as narrow as its electrons' and holes', whose masses depend strongly on the functional, and whose real carriers often hop as small polarons."}}, "run_times": {"this_property": ["r²SCAN+rVV10 single point with band energies, 6 runs (42 atoms, 20 k-points): from 17 s (bands at 2 k-points) to 72 s (bands at 320 k-points) on 16 vCPUs (AMD EPYC), summing to 3.5 min.", "BoltzTraP2, band interpolation and Boltzmann transport (42 atoms, 7 bands, 425 irreducible k-points): 9 s on 4 vCPUs (Intel Xeon).", "Together these used 56 vCPU-minutes."]}}